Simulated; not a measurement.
{"formula": "Cu2MgSiSe4", "space_group": "Pmn2_1", "property": "large polarons", "method": {"name": "r²SCAN, by Fröhlich's model and Feynman's solution of it, from the band masses, the Born charges and the vibrations at Γ", "program": "dft", "known_error": "In our tests on six simple semiconductors and halides, the electrons' coupling lay within 20% of the value that follows from measurements in five (listed by Devreese, arXiv:cond-mat/0004497) and was half of it in CuCl (whose measured phonon we took from memory), and holes, edges of d or f bands and compounds of Pb, Bi or Po weren't tested."}, "notes": ["Spin–orbit coupling is left out. Where an edge is made of the levels of Se, other than s levels, it can change that carrier's mass severalfold, and the other values change with the mass.", "Masses are in electron masses, at the polar phonons' energy from each band edge, and α is the Fröhlich coupling. The model leaves out short-range forces, which can trap a carrier whatever its α.", "The remaining notes are on the crystal's structure and ground state.", "r²SCAN puts Cu's and Ag's filled d levels too high, so such a compound's gap is typically 0.6 to 1.1 eV too narrow, and can close."], "caution": "Some of these results are doubtful; see the notes after them.", "values": {"electron_frohlich_coupling": 0.254, "electron_polaron_binding_meV": 9.1, "electron_polaron_mass_m_e": 0.19, "hole_frohlich_coupling": 0.565, "hole_polaron_binding_meV": 21, "hole_polaron_mass_m_e": 0.88, "mean_longitudinal_polar_phonon_meV": 36}, "structure": {"cell": {"a": 7.955, "b": 6.782, "c": 6.514}, "sites": [["Cu", "4b", 0.2475, 0.1769, 0], ["Mg", "2a", 0, 0.3461, 0.4891], ["Si", "2a", 0, 0.6764, 0.9915], ["Se", "2a", 0, 0.3532, 0.887], ["Se", "2a", 0, 0.6966, 0.3441], ["Se", "4b", 0.2315, 0.8408, 0.8679]], "relaxed_in": "r²SCAN", "starting_structure": "a measured one from the Crystallography Open Database"}, "ground_state": {"method": "r²SCAN", "program": "dft", "energy_above_hull_meV_per_atom": 14, "magnetic_order": "none"}, "notes_on_the_results": {"notes": ["ε∞ is 7.05 and ε₀ is 8.99, and 1/ε∞ − 1/ε₀, as a mean over directions, is 0.0307. The longitudinal polar modes that screen most lie between 21 and 53 meV.", "Electrons, at Γ: the conductivity mass is 0.18, and α uses ⟨√m⟩² = 0.17. Summed over the polar modes, α is 0.25, and with a mean phonon of 36 meV the length √(ħ/2mω) is 24.8 Å. The polaron is bound by 9.1 meV, and its mass is 0.19.", "Holes, at Γ: the conductivity mass is 0.77, and α uses ⟨√m⟩² = 0.91. Summed over the polar modes, α is 0.57, and with a mean phonon of 36 meV the length √(ħ/2mω) is 10.8 Å. The polaron is bound by 20.6 meV, and its mass is 0.88. With the band's anisotropy, the coupling adds to the polaron's mass, to first order, as α = 0.83 would in a round band. By direction and band, the masses run from about 0.22 to 2.3 or more, so one mass stands for them only roughly.", "Each band within 0.12 eV of an edge is calculated out to 0.4 Å⁻¹ from it, and interpolated smoothly between the calculated directions. The conductivity mass is from the carriers' mean squared speed in those bands, by Boltzmann's weights. Their kT is set to two fifths of the phonons' energy, so that a parabolic band's current would be carried at that energy.", "For the coupling and the range of masses, a band is taken as a parabola in each direction, which understates α and the polaron's mass where it flattens further out. Where it doesn't reach the phonons' energy, the parabola is fitted where it comes nearest to that, and is rough. In the coupling, a split-off band counts by its Boltzmann factor at 300 K, or is left out if it's over 0.04 eV away and flat in some direction. A polaron's mass is the conductivity mass times the factor that Feynman's whole solution gives for the ellipsoid that best fits its band.", "With so narrow a calculated gap, ε∞ and a light band's mass can be far off, and the polarons' values with them."]}, "run_times": {"this_property": ["r²SCAN DFPT Γ-point phonons, permittivity and Born charges with their ground state (16 atoms, 72 k-points, 800-point k-mesh for the field's response in a reduced basis): 28 min on 16 vCPUs (Intel Xeon).", "r²SCAN single point with band energies (16 atoms, 36 k-points, bands at 56 k-points): 15 s on 16 vCPUs (AMD EPYC).", "Together these used 7.5 vCPU-hours."]}}